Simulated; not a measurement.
{"formula": "Cu2ZnSnTe3Se", "space_group": "Cm", "property": "lattice thermal conductivity", "of": {"temperature_K": 300}, "method": {"name": "the phonons' Boltzmann equation with three-phonon, four-phonon and isotope scattering but none by electrons, and wave-like tunnelling between branches, on forces from r²SCAN+rVV10", "program": "The DFT code, phono3py 4.13 and FourPhonon 1.3, with our own scripts for the force constants", "known_error": "In our test of r²SCAN near 300 K on 44 crystals that are bonded in three dimensions, it lay typically 13% above single crystals' measured values and 50% above polycrystals', and one in ten was off by a factor of 2. None of those was a metal or a magnet, or held hydrogen."}, "notes": ["Te and Se are ordered here on sites with like surroundings, over which a real sample may mix them at random. The conductivity is the ordered model's. Scattering by disorder is left out, so the disordered alloy's may be several times lower, above all where it mixes unlike masses.", "The conductivity is a mean over directions, for the perfect lattice as it is at 0 K, whether or not that survives to this temperature.", "The force constants were fitted to the forces in 178 randomly displaced supercells, without the long-range forces of Born charges, which need a gap.", "The strongest bonds set the cubic forces' share, which says little of a loosely held atom.", "The carriers' medians are weighted by the heat that each mode carries, and that of the free path needn't be the product of the other two. These medians follow whichever modes still carry the heat, so more scattering can raise them.", "Branches are counted from the lowest at each wavevector.", "The phonons' mesh has 1,458 wavevectors, and a listed mode's share of the heat is that of all its equivalent wavevectors together. The modes nearest Γ also stand for the longer waves that the mesh misses, so their shares, and those of the lowest frequencies, depend on the mesh. The four-phonon rates are sampled at random, so the lifetime and share of a mode that is scattered mostly that way can be far off.", "Tunnelling between branches is in the conductivity, and is left out of the shares of the heat and of the medians.", "The grains' walls are taken to scatter every phonon. The values by axis within one grain have the bulk crystal's tunnelling.", "An element's sites are numbered in the order in which the structure lists them.", "The heat capacity and the diffusivity too are the vibrations' alone.", "The supercells' electrons are smeared by 0.2 eV, which weakens any anomaly that comes from the Fermi surface.", "Wavevectors q are in the reciprocal axes of the conventional cell.", "The values leave out spin–orbit coupling.", "The remaining notes are on the crystal's structure and ground state.", "r²SCAN+rVV10 puts Cu's and Ag's filled d levels too high, so such a compound's gap is typically 0.6 to 1.1 eV too narrow, and can close."], "structure": {"cell": {"a": 8.444, "b": 8.486, "c": 7.312, "beta": 125.16}, "sites": [["Cu", "4b", 0, 0.2371, 0], ["Zn", "2a", 0.48, 0, 0.4782], ["Sn", "2a", 0.0043, 0, 0.483], ["Te", "2a", 0.5993, 0, 0.2122], ["Te", "4b", 0.1306, 0.2619, 0.7618], ["Se", "2a", 0.1218, 0, 0.2209]], "relaxed_in": "r²SCAN+rVV10", "starting_structure": "a calculated one from the Open Quantum Materials Database"}, "values": {"conductivity_W_per_m_K": 7.9, "conductivity_by_axis_W_per_m_K": {"a": 8.3, "b": 8.1, "c": 7.7}, "principal_conductivities_W_per_m_K": [7.2, 8.1, 8.3], "isotopically_pure_conductivity_W_per_m_K": 8.0, "conductivity_in_100_nm_grains_W_per_m_K": 3.7, "conductivity_by_axis_within_one_100_nm_grain_W_per_m_K": {"a": 4.0, "b": 3.9, "c": 3.5}, "frequency_below_which_heat_is_carried_in_100_nm_grains_cm-1": {"50%": 46, "90%": 88}, "percent_of_heat_by_the_lowest_three_branches_in_100_nm_grains": 58, "lattice_thermal_diffusivity_mm2_per_s": 5.3, "isochoric_heat_capacity_MJ_per_m3_K": 1.49, "heat_carriers": {"median_free_path_nm": 140, "median_speed_km_per_s": 1.9, "median_lifetime_ps": 60, "percent_of_heat_capacity_that_carries_half_the_heat": 0.78}, "frequency_below_which_heat_is_carried_cm-1": {"50%": 32, "90%": 70}, "percent_of_heat_by_frequency_cm-1": {"0 to 20": 24, "20 to 30": 24, "30 to 40": 16, "40 to 50": 12, "50 to 60": 7, "60 to 70": 6, "70 to 80": 3, "80 to 90": 3, "over 90": 4}, "percent_of_heat_by_branch": {"1": 28, "2": 25, "3": 24, "4": 2, "5": 3, "6": 4, "7 to 24": 14}, "modes_that_carry_the_most_heat": [{"branch": 3, "at": "q = (1/9, 1/9, −1/9)", "equivalent_wavevectors": 4, "frequency_cm-1": 26, "speed_km_per_s": 3.8, "lifetime_ps": 140, "percent_of_heat": 2.1}, {"branch": 3, "at": "q = (1/9, 0, −1/9)", "equivalent_wavevectors": 2, "frequency_cm-1": 22, "speed_km_per_s": 4.0, "lifetime_ps": 190, "percent_of_heat": 2.0}, {"branch": 3, "at": "q = (0, 1/9, 0)", "equivalent_wavevectors": 2, "frequency_cm-1": 18, "speed_km_per_s": 4.0, "lifetime_ps": 240, "percent_of_heat": 2.0}, {"branch": 3, "at": "q = (1/9, 1/9, 0)", "equivalent_wavevectors": 4, "frequency_cm-1": 26, "speed_km_per_s": 3.7, "lifetime_ps": 130, "percent_of_heat": 1.9}, {"branch": 3, "at": "q = (1/9, 0, 0)", "equivalent_wavevectors": 2, "frequency_cm-1": 22, "speed_km_per_s": 4.0, "lifetime_ps": 170, "percent_of_heat": 1.9}, {"branch": 3, "at": "q = (0, 1/9, 1/9)", "equivalent_wavevectors": 4, "frequency_cm-1": 30, "speed_km_per_s": 3.9, "lifetime_ps": 110, "percent_of_heat": 1.7}, {"branch": 3, "at": "q = (0, 0, 1/9)", "equivalent_wavevectors": 2, "frequency_cm-1": 22, "speed_km_per_s": 3.5, "lifetime_ps": 200, "percent_of_heat": 1.7}, {"branch": 1, "at": "q = (1/9, 1/9, −1/9)", "equivalent_wavevectors": 4, "frequency_cm-1": 12, "speed_km_per_s": 2.2, "lifetime_ps": 320, "percent_of_heat": 1.6}], "heat_capacity_weighted_anharmonic_linewidth_percent_of_frequency": 1.6, "cubic_forces_at_classical_thermal_displacements_percent_of_harmonic": 22, "four_phonon_percent_of_heat_carrying_phonons_scattering": 15, "tunnelling_percent_of_conductivity": 1}, "ground_state": {"method": "r²SCAN+rVV10", "program": "dft", "energy_above_hull_meV_per_atom": 42, "magnetic_order": "none"}, "notes_on_the_results": {"notes": ["The direction of the lowest principal value lies 6° from the normal to a and b.", "In r²SCAN+rVV10 the crystal has no gap, or one of under 0.1 eV. Heat that electrons carry, which is most of a good metal's, is left out, and so is their scattering of phonons. In our test, InAs, InSb and black phosphorus, whose calculated gaps are under 0.1 eV, came within 13% of their measured conductivities. Cu, TiC and θ-TaN came within 15% of the lattice's part in published calculations that have that scattering, but W was 4 times as high. Al was about 2 to 3.5 times as high as published even without it. TiN, HfN, TaC and NbC, which were checked for their high values, were 4 to 9 times as high as published lattice parts.", "The conductivity would be 19% higher without four-phonon scattering, and 1% lower in the relaxation-time approximation.", "Our own correction for the longest sound waves, which phono3py's mesh samples poorly, gives 12% of the conductivity.", "By the fitted force constants, the lowest optical mode at Γ is 51 cm⁻¹, moving the atoms mostly along a, with 42% of its kinetic energy on Te (29% on Te2 and 14% on Te1), 22% on Cu, 17% on Sn and 11% on Zn; and the lowest mode of the waves that double the cell, at q = (1, 0, 1/2), is 36 cm⁻¹, moving the atoms mostly along a, with 63% of its kinetic energy on Te (62% on Te2) and 37% on Cu. Under 40 cm⁻¹ the fit can be off by tens of cm⁻¹, and can hide a weak instability.", "A separate calculation of its harmonic spectrum, by frozen waves, found no imaginary mode at its own wavevectors."]}, "run_times": {"this_property": ["Drawing of randomly displaced supercells: 2 s on 4 vCPUs (AMD EPYC).", "r²SCAN+rVV10 single point, 182 runs: from 15 s (32 atoms, 16 k-points) to 1.7 min (40 atoms, 60 k-points) on 16 vCPUs, summing to 1.7 h.", "phono3py and FourPhonon, phonon Boltzmann transport with three-phonon scattering and randomly sampled four-phonon processes, after a fit of force constants to given forces (8 atoms, 1,458 three-phonon q-points): 4.9 min on 16 vCPUs (AMD EPYC).", "Together these used 29 vCPU-hours."]}}